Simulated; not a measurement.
{"material": "amorphous SiO₂/largely crystalline HfO₂ with an oxide layer of 50% Ga and 50% Yb", "family": "dipole layers between amorphous silica and largely crystalline hafnia", "design": {"dopant": "Ga", "codopant": "Yb", "share": 50}, "added_cations_1e14_per_cm2": {"Ga": 3.63, "Yb": 3.63}, "method": "Learned potentials made this structure. NEP89 quenched the two films, and PET-MAD relaxed them, and then, with every mass set to 25 u, melted the middle of the stack at 5000 K, held it at 3200 K for 4.5 ps, cooled it to 1400 K in 9 ps and then to 100 K, and relaxed it. r²SCAN in VASP at 420 eV (PAW, Γ point, dipole correction) then relaxed it for up to 12 steps, towards 0.12 eV/Å. Atoms tagged 0 stayed where the potentials put them, and those tagged 2 moved as one body. A threshold shift is the vacuum step of a blank, which is the same stack with a layer of HfO₂, less this stack's. The learned potential is poor for open 4f shells, so it melted Lu in place of Yb, and only the DFT relaxation tells the two apart. There Yb is trivalent, with its 4f electrons held in the core, so their levels are left out of the gap. Our DFT code has no PAW file of Eu, Gd or Yb with 4f in the core, so VASP calculated these cells. The undoped ones are our DFT code's.", "check_against_measurements": "This method missed its check: for six elements, differences between mean shifts were 0.32 V off, where 0.25 was allowed and predicting no change gives 0.44. That supports a large change's direction, and not its size. The other quantities are unchecked. No measured shift was compared for Ga. No measured shift was compared for Yb.", "limits": "There is no silicon channel, gate metal or fixed charge, and the layer was put at the interface by hand. The potentials have no explicit long-range electrostatics. PET-MAD's energies favour large dipoles more than r²SCAN's do, so it probably exaggerates differences between layers. The slab's free faces can set its gap. The melt's height is fixed by an assumed volume for each oxide, which the added thickness mostly repeats.", "note": "This is one small glass. Its step scatters from glass to glass by 0.6 to 1.2 V, depending on the layer, so only the mean of many is a prediction. A state's shares are of its weight inside VASP's PAW spheres, and another division would give other shares.", "zero_of_the_shifts": "The blank only adds HfO₂ to HfO₂, which should shift nothing, yet its vacuum step lies 0.26 ± 0.05 V from that of the stack with no layer, for an unknown cause. So the zero of these shifts is unsure by about that much, and those from the blank were mostly more negative than the measured ones.", "threshold_shift_of_all_cells_V": {"mean": 0.029, "standard_error": 0.077, "cells": 128, "mean_from_the_stack_with_no_layer": 0.294}, "r2SCAN": {"vacuum_step_hafnia_less_silica_eV": 0.098, "slab_gap_eV": 2.628, "highest_filled_state_shares": {"Si": 0.0, "O": 0.9, "Hf": 0.07, "Yb": 0.03, "Ga": 0.0}, "lowest_empty_state_shares": {"Si": 0.33, "O": 0.61, "Hf": 0.0, "Yb": 0.06, "Ga": 0.0}, "threshold_shift_V": -1.624, "largest_force_left_eV_per_angstrom": 0.19, "dopants": {"Ga": {"effective_coordination_number": 4.14, "oxygen_bond_angstrom": 1.867, "share_of_its_oxygens_on_Si": 0.4, "share_of_its_oxygens_on_Hf": 0.53}, "Yb": {"effective_coordination_number": 5.34, "oxygen_bond_angstrom": 2.213, "share_of_its_oxygens_on_Si": 0.52, "share_of_its_oxygens_on_Hf": 0.65}}, "Si_O_Si_bridges": 38, "oxygens_on_one_Si": 19, "O_O_bonds": 0}, "structure_from_the_learned_potentials": {"cell_angstrom": [10.5, 10.5, 29.0], "elements": "Si Si O O Si O Si O Si Si O O O O O O Si O O Si O O Si O O O O O Si O O O O Si O O Si Si O O Si O Si Si O O Si Si O O O O O O Si O O O O O O O Si O O Si O Si Si O O Si O O O Hf Hf O Hf Hf O Hf Hf O O O O O O Hf O O O O O O O O O Hf Hf O O O Hf Hf O O O Hf O O O O Hf O Hf O O Hf Hf O Hf Hf Hf Hf O O O O O Hf O Hf O O O O O Hf O O O Hf Yb Yb Yb Ga O O Ga O O Yb O O O Ga O Ga O O O O", "tags": "10101111000111100010000110110000000110011110001110101001110001100001000111221222111212212211122122212112111212222121112212112121112222112121112211111111111111111111", "positions_angstrom": [[0.774, 3.922, 12.129], [3.743, 7.962, 6.352], [1.559, 5.549, 15.521], [6.683, 7.696, 8.247], [0.648, 6.055, 14.325], [1.274, 7.883, 9.714], [4.69, 3.507, 16.626], [2.697, 5.637, 9.389], [7.82, 4.75, 7.405], [2.595, 2.684, 7.681], [5.491, 1.182, 6.518], [4.077, 0.522, 13.734], [3.494, 8.429, 11.982], [6.237, 1.928, 13.015], [6.066, 9.615, 10.421], [7.615, 5.301, 8.923], [2.109, 6.927, 8.661], [10.08, 1.79, 8.517], [6.094, 6.809, 10.639], [6.416, 6.373, 9.131], [4.412, 10.348, 8.48], [3.906, 3.559, 8.0], [4.159, 0.345, 6.944], [9.97, 9.417, 15.865], [6.754, 5.294, 13.86], [9.396, 4.462, 7.241], [3.799, 2.85, 12.737], [4.559, 1.07, 11.035], [6.806, 7.455, 6.635], [1.114, 6.364, 7.529], [6.284, 1.548, 9.014], [2.072, 2.208, 9.117], [2.573, 7.153, 5.5], [4.028, 4.717, 9.121], [5.128, 5.672, 8.468], [0.156, 3.418, 10.649], [10.198, 8.268, 9.688], [6.64, 1.864, 7.449], [7.368, 5.939, 6.379], [2.175, 4.601, 11.774], [0.212, 1.11, 12.366], [0.088, 5.01, 13.127], [6.483, 8.863, 14.654], [9.496, 8.738, 6.707], [3.752, 9.564, 6.052], [1.523, 3.654, 7.008], [4.716, 1.52, 12.617], [0.594, 2.102, 9.757], [4.452, 4.136, 10.547], [0.493, 5.216, 5.312], [7.482, 7.814, 15.369], [6.892, 3.44, 7.172], [9.113, 1.141, 12.255], [9.544, 8.254, 8.268], [1.056, 6.641, 5.937], [9.811, 8.614, 11.124], [5.778, 8.315, 13.286], [0.716, 0.832, 10.809], [3.296, 7.754, 7.916], [2.926, 1.389, 6.79], [8.011, 1.134, 7.052], [0.819, 10.43, 13.313], [3.731, 4.251, 11.993], [10.473, 7.84, 5.754], [5.292, 7.533, 6.019], [9.605, 1.288, 7.023], [10.063, 10.273, 6.642], [5.348, 0.387, 9.767], [0.107, 3.94, 6.304], [7.954, 8.522, 6.165], [10.096, 2.412, 5.915], [5.196, 5.387, 14.284], [0.797, 0.36, 17.843], [8.73, 1.038, 18.272], [1.966, 3.872, 21.871], [8.686, 0.371, 23.253], [7.972, 1.364, 13.809], [4.684, 7.377, 21.678], [3.439, 0.373, 23.263], [6.1, 2.123, 22.152], [1.43, 7.319, 13.59], [2.087, 9.078, 18.136], [1.888, 2.159, 18.07], [9.936, 3.875, 21.667], [0.43, 2.118, 19.958], [9.935, 0.374, 21.671], [4.735, 2.126, 23.629], [5.807, 9.054, 20.136], [4.685, 0.377, 21.675], [0.852, 5.623, 22.153], [3.349, 9.098, 19.738], [0.631, 5.723, 19.95], [7.386, 10.167, 14.371], [9.934, 7.374, 21.668], [1.965, 7.375, 21.873], [8.43, 7.515, 17.874], [9.983, 2.126, 23.627], [7.543, 9.124, 23.677], [7.542, 5.619, 23.682], [0.556, 0.415, 15.489], [6.1, 9.123, 22.155], [2.394, 9.495, 15.692], [5.177, 1.956, 16.53], [2.292, 2.124, 23.688], [9.852, 7.434, 19.504], [9.936, 0.285, 19.494], [8.132, 3.66, 18.83], [2.293, 9.124, 23.687], [0.731, 9.083, 19.88], [3.437, 7.373, 23.265], [7.214, 0.373, 21.861], [4.685, 3.881, 21.677], [1.965, 0.373, 21.875], [6.18, 10.476, 18.168], [0.852, 2.123, 22.156], [3.266, 2.165, 19.558], [3.886, 0.437, 15.779], [3.285, 3.732, 17.429], [9.984, 9.12, 23.627], [8.689, 7.37, 23.254], [9.908, 4.041, 19.563], [7.542, 2.121, 23.676], [4.646, 0.264, 19.519], [4.427, 7.289, 19.516], [0.851, 9.122, 22.156], [7.236, 5.617, 18.355], [7.215, 3.873, 21.862], [3.419, 0.218, 17.842], [7.848, 5.106, 16.572], [5.167, 9.324, 15.535], [7.212, 7.371, 21.869], [3.437, 3.873, 23.264], [9.984, 5.621, 23.624], [8.688, 3.871, 23.252], [5.827, 5.496, 20.051], [8.638, 9.165, 19.708], [4.734, 5.624, 23.639], [5.825, 2.091, 19.935], [2.292, 5.624, 23.684], [4.434, 3.895, 19.601], [3.181, 7.446, 17.822], [0.699, 3.799, 18.004], [4.736, 9.126, 23.633], [6.098, 5.621, 22.16], [1.915, 5.661, 17.645], [6.985, 2.029, 18.078], [1.443, 8.71, 12.089], [5.346, 8.286, 11.465], [4.795, 4.064, 15.153], [0.844, 2.502, 12.91], [7.068, 8.9, 18.678], [4.688, 6.606, 15.172], [0.513, 7.5, 17.722], [3.643, 8.115, 14.296], [5.666, 4.081, 17.842], [3.318, 5.512, 19.491], [9.52, 1.624, 15.049], [7.861, 6.021, 15.048], [4.341, 5.428, 12.892], [9.5, 7.819, 16.403], [5.995, 7.337, 18.265], [9.696, 6.574, 14.965], [2.163, 1.67, 16.031], [8.665, 5.827, 19.762]]}, "structure_after_r2SCAN": {"cell_angstrom": [10.5, 10.5, 29.0], "elements": "Si Si O O Si O Si O Si Si O O O O O O Si O O Si O O Si O O O O O Si O O O O Si O O Si Si O O Si O Si Si O O Si Si O O O O O O Si O O O O O O O Si O O Si O Si Si O O Si O O O Hf Hf O Hf Hf O Hf Hf O O O O O O Hf O O O O O O O O O Hf Hf O O O Hf Hf O O O Hf O O O O Hf O Hf O O Hf Hf O Hf Hf Hf Hf O O O O O Hf O Hf O O O O O Hf O O O Hf Yb Yb Yb Ga O O Ga O O Yb O O O Ga O Ga O O O O", "tags": "10101111000111100010000110110000000110011110001110101001110001100001000111221222111212212211122122212112111212222121112212112121112222112121112211111111111111111111", "positions_angstrom": [[0.775, 3.704, 12.077], [3.743, 7.962, 6.352], [1.742, 5.232, 15.312], [6.683, 7.696, 8.247], [0.717, 5.748, 14.21], [1.255, 7.874, 9.693], [4.853, 3.036, 16.384], [2.696, 5.636, 9.386], [7.82, 4.75, 7.405], [2.595, 2.684, 7.681], [5.491, 1.182, 6.518], [4.145, 0.347, 13.584], [3.497, 8.237, 11.952], [6.294, 1.758, 12.852], [6.058, 9.6, 10.436], [7.615, 5.301, 8.923], [2.109, 6.927, 8.661], [10.08, 1.79, 8.517], [6.1, 6.772, 10.631], [6.416, 6.373, 9.131], [4.412, 10.348, 8.48], [3.906, 3.559, 8.0], [4.159, 0.345, 6.944], [9.965, 9.076, 15.634], [6.838, 5.022, 13.586], [9.396, 4.462, 7.241], [3.839, 2.743, 12.692], [4.494, 1.046, 10.945], [6.806, 7.455, 6.635], [1.114, 6.364, 7.529], [6.284, 1.548, 9.014], [2.072, 2.208, 9.117], [2.573, 7.153, 5.5], [4.028, 4.717, 9.121], [5.128, 5.672, 8.468], [0.102, 3.276, 10.628], [10.165, 8.226, 9.706], [6.64, 1.864, 7.449], [7.368, 5.939, 6.379], [2.157, 4.421, 11.705], [0.234, 0.893, 12.305], [0.053, 4.75, 13.053], [6.499, 8.554, 14.54], [9.496, 8.738, 6.707], [3.752, 9.564, 6.052], [1.523, 3.654, 7.008], [4.744, 1.412, 12.532], [0.603, 1.998, 9.748], [4.471, 4.131, 10.538], [0.493, 5.216, 5.312], [7.562, 7.533, 15.187], [6.892, 3.44, 7.172], [9.135, 0.897, 12.188], [9.544, 8.254, 8.268], [1.056, 6.641, 5.937], [9.786, 8.45, 11.168], [5.788, 7.954, 13.208], [0.729, 0.673, 10.724], [3.296, 7.754, 7.916], [2.926, 1.389, 6.79], [8.011, 1.134, 7.052], [0.848, 10.222, 13.248], [3.716, 4.145, 11.969], [10.473, 7.84, 5.754], [5.292, 7.533, 6.019], [9.605, 1.288, 7.023], [10.063, 10.273, 6.642], [5.356, 0.366, 9.751], [0.107, 3.94, 6.304], [7.954, 8.522, 6.165], [10.096, 2.412, 5.915], [5.345, 5.052, 14.191], [0.933, -0.122, 17.594], [8.918, 0.571, 18.065], [2.186, 3.355, 21.563], [8.905, -0.146, 22.945], [7.955, 1.102, 13.707], [4.904, 6.86, 21.37], [3.658, -0.144, 22.954], [6.319, 1.605, 21.844], [1.468, 7.007, 13.463], [2.274, 8.615, 17.857], [2.072, 1.669, 17.898], [10.156, 3.358, 21.359], [0.661, 1.606, 19.669], [10.155, -0.143, 21.363], [4.954, 1.609, 23.321], [6.017, 8.556, 19.839], [4.904, -0.14, 21.367], [1.072, 5.106, 21.845], [3.577, 8.62, 19.419], [0.843, 5.22, 19.607], [7.309, 9.922, 14.24], [10.153, 6.857, 21.36], [2.185, 6.858, 21.564], [8.58, 6.99, 17.644], [10.203, 1.608, 23.319], [7.763, 8.607, 23.368], [7.762, 5.102, 23.374], [0.517, 0.111, 15.409], [6.319, 8.606, 21.847], [2.459, 9.036, 15.551], [5.303, 1.478, 16.236], [2.512, 1.606, 23.38], [10.03, 6.936, 19.249], [10.124, -0.231, 19.244], [8.333, 3.181, 18.477], [2.513, 8.607, 23.379], [0.938, 8.585, 19.616], [3.657, 6.856, 22.956], [7.434, -0.144, 21.553], [4.904, 3.363, 21.369], [2.184, -0.144, 21.566], [6.346, 9.989, 17.869], [1.072, 1.606, 21.848], [3.477, 1.703, 19.346], [3.9, 0.035, 15.558], [3.45, 3.243, 17.192], [10.204, 8.602, 23.319], [8.908, 6.852, 22.946], [10.083, 3.534, 19.269], [7.761, 1.604, 23.368], [4.85, -0.221, 19.241], [4.615, 6.805, 19.224], [1.071, 8.605, 21.848], [7.417, 5.111, 18.085], [7.435, 3.356, 21.554], [3.529, -0.158, 17.63], [7.885, 4.66, 16.24], [5.143, 8.926, 15.392], [7.431, 6.854, 21.561], [3.657, 3.356, 22.955], [10.203, 5.103, 23.316], [8.907, 3.353, 22.944], [6.049, 4.979, 19.762], [8.84, 8.662, 19.406], [4.954, 5.107, 23.331], [6.04, 1.59, 19.636], [2.511, 5.107, 23.375], [4.648, 3.4, 19.337], [3.321, 6.963, 17.562], [0.87, 3.294, 17.734], [4.956, 8.608, 23.325], [6.317, 5.104, 21.852], [2.073, 5.169, 17.48], [7.174, 1.531, 17.774], [1.476, 8.509, 12.093], [5.322, 8.225, 11.446], [4.99, 3.652, 14.935], [0.889, 2.277, 12.832], [7.241, 8.397, 18.362], [4.943, 6.197, 15.215], [0.675, 7.089, 17.475], [3.684, 7.524, 14.292], [5.854, 3.566, 17.587], [3.54, 5.022, 19.211], [9.475, 1.313, 14.983], [7.925, 5.749, 14.831], [4.276, 5.302, 12.947], [9.681, 7.464, 16.25], [6.156, 6.818, 17.98], [9.79, 6.235, 14.861], [2.213, 1.247, 15.824], [8.883, 5.303, 19.464]]}, "run_times": ["melt and quench of 2 cells with the learned potential PET-MAD, 64 runs (164 atoms): 2,583 to 5,877 s each on 4 vCPUs (AMD EPYC, Intel Xeon).", "r²SCAN relaxation in VASP, 128 runs (164 atoms): 961 to 6,635 s each on 16 vCPUs (AMD EPYC, Intel Xeon).", "HSE06 single point in VASP, 4 runs (164 atoms): 1,147 to 1,885 s each on 16 vCPUs (AMD EPYC, Intel Xeon)."]}